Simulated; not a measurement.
{"molecule": "Y(tBu)Cl2", "what": "The cross section and rate for the ionisation of (tert-butyl)dichloroyttrium by electrons, with its polarisability, in the gas", "formula": "C4H9Cl2Y", "ligands": {"tBu": "tert-butyl"}, "about": "Each species is calculated as one molecule in vacuum, in its lowest form found. Molecules are chosen to fill series, and some have never been made.", "note": "Y(tBu)Cl2 has 1 further Y–C contact at a bonding distance (2.55 Å).", "series": ["The ions of M(tBu)Cl2, in the gas", "The ions of YCl2X, in the gas"], "method": {"structure": "The lowest form found of the neutral, a singlet, from starts that the learned potential OrbMol-v2 proposed. It was relaxed in ωB97X-D3(BJ), in PySCF.", "cross_section": "The binary-encounter-Bethe (BEB) model of Kim and Rudd (Phys. Rev. A 50, 3954), a formula with no fitted constant, on the binding and kinetic energies of Hartree–Fock orbitals from PySCF 2.15.1. Those are in def2-TZVP. The level with the largest share (100%) of the orbital that ωB97X-D3(BJ)'s ion lacks is moved to ωB97M-V's vertical ionisation energy, as is any that lies above that, and the others keep Hartree–Fock's energies, which are often too deep. The rates depend strongly on those levels, so they're rougher than the peak. It's the total over all the ions that a collision gives, but leaves out excitation followed by autoionisation. Orbitals of like energies are listed together. Atoms beyond Ne have that basis uncontracted, and SBKJC core potentials, after Huo and Kim (Chem. Phys. Lett. 319, 576). Ionisation from those cores is left out.", "on_G₀W₀'s_levels": "The same sum, on ωB97X-D3(BJ)'s orbitals in that basis, with their binding energies from PySCF's G₀W₀ (density-fitted, by analytic continuation), and with no level moved. Each estimates a band of the photoelectron spectrum, without spin–orbit coupling, though beyond about 20 eV a real band often breaks up into satellites. Levels that DFT puts deeper than 40 eV only keep DFT's energies, and are marked so. A level's make-up is Löwdin's, in the free atoms' orbitals.", "dipole_and_polarisability": "ωB97M-V without its VV10 term, in PySCF, with all electrons in x2c-TZVPPall and diffuse functions. The polarisability is the electronic part alone, from the dipole in small static fields."}, "checks_against_measurements": ["On 1 measured peak cross section of a transition metal's compound, BEB on Hartree–Fock's levels is off by 0.30 Å² (2.0%), but that is too few to judge. BEB on G₀W₀'s levels is off by 9.7%.", "The rates, and the cross sections away from the peak, aren't checked.", "On 23 measured first photoelectron bands of transition metals' compounds (mostly closed shells), G₀W₀ is off by a mean of 0.25 eV (2.6%) and at most 0.7 eV, which passes the limit of 5% that was set beforehand. Their deeper levels aren't checked.", "On 16 measured polarisabilities (of hydrides, halides, three metallocenes and OsO4), ωB97M-V is off by a mean of 0.31 Å³ (3.6%), which passes the limit of 6% that was set beforehand, as do its trends. It had no case like this one, so this counts as unchecked."], "vertical_ionisation_energy_eV": {"ωB97M-V": 8.06, "PBE0-D3(BJ)": 7.92, "r²SCAN-D4": 7.78, "B2GP-PLYP-D3(BJ)": 8.01, "CCSD(T)": 8.09}, "Hartree–Fock_orbitals_[binding_eV,kinetic_eV,electrons]": [[8.9, 33.3, 2, "moved to the ionisation energy"], [12.1, 22.4, 6], [12.2, 21.7, 2], [12.6, 25.0, 2], [13.0, 33.7, 2], [13.1, 30.1, 2], [13.2, 26.7, 2], [14.4, 27.8, 2], [14.7, 27.0, 2], [15.3, 26.1, 2], [16.3, 25.9, 2], [17.1, 24.7, 4], [20.4, 35.0, 2], [25.4, 34.5, 2], [26.1, 34.6, 2], [28.1, 16.3, 4], [29.4, 34.5, 2], [36.5, 35.2, 6], [61.6, 24.3, 2], [305.6, 435.9, 8]], "BEB_cross_section_Å²": {"10 eV": 0.426, "12 eV": 0.846, "15 eV": 3.19, "20 eV": 8.05, "30 eV": 14.6, "50 eV": 20.0, "70 eV": 21.0, "100 eV": 20.3, "200 eV": 15.9, "500 eV": 9.18, "1000 eV": 5.53}, "its_peak": {"eV": 72, "Å²": 21.0}, "BEB_rate_coefficient_for_Maxwellian_electrons_m³_per_s": {"kT = 2 eV": {"value": 6.5e-16, "with_the_methods'_highest_and_lowest_ionisation_energies": [6.4e-16, 7.4e-16]}, "kT = 3 eV": {"value": 4.7e-15, "with_the_methods'_highest_and_lowest_ionisation_energies": [4.7e-15, 5e-15]}, "kT = 5 eV": {"value": 2.9e-14, "with_the_methods'_highest_and_lowest_ionisation_energies": [2.9e-14, 3e-14]}, "kT = 10 eV": {"value": 1.5e-13, "with_the_methods'_highest_and_lowest_ionisation_energies": [1.5e-13, 1.5e-13]}}, "on_G₀W₀'s_levels": {"G₀W₀_levels_[binding_eV,kinetic_eV,electrons,make-up]": [[8.2, 34.1, 2, "58% C 2p"], [11.3, 22.7, 6, "93% Cl 3p"], [11.5, 22.1, 2, "87% Cl 3p"], [11.7, 25.1, 2, "87% Cl 3p"], [12.1, 34.2, 2, "73% C 2p, 21% H 1s"], [12.3, 28.8, 4, "44% Cl 3p, 35% C 2p"], [13.7, 28.1, 4, "60% C 2p, 38% H 1s"], [14.4, 26.5, 2, "61% C 2p, 34% H 1s"], [15.2, 26.6, 2, "70% C 2p, 25% H 1s"], [15.9, 25.2, 4, "63% C 2p, 30% H 1s"], [18.2, 35.9, 2, "42% C 2p, 28% C 2s"], [22.4, 35.3, 2, "47% C 2s, 33% H 1s"], [23.1, 35.5, 2, "48% C 2s, 32% H 1s"], [23.6, 16.1, 4, "88% Cl 3s"], [25.3, 35.2, 2, "61% C 2s, 21% H 1s"], [33.0, 35.3, 6, "96% Y 4p"], [54.5, 24.5, 2, "97% Y 4s", "DFT's"], [279.7, 435.5, 8, "99% C 1s", "DFT's"]], "BEB_cross_section_Å²": {"10 eV": 0.378, "12 eV": 1.09, "15 eV": 4.2, "20 eV": 9.74, "30 eV": 17.1, "50 eV": 22.7, "70 eV": 23.6, "100 eV": 22.6, "200 eV": 17.5, "500 eV": 10.0, "1000 eV": 6.03}, "its_peak": {"eV": 69, "Å²": 23.6}, "BEB_rate_coefficient_for_Maxwellian_electrons_m³_per_s": {"kT = 2 eV": 7.6e-16, "kT = 3 eV": 5.7e-15, "kT = 5 eV": 3.5e-14, "kT = 10 eV": 1.7e-13}, "agreement": "Its first level, at 8.19 eV, is 2% above ωB97M-V's vertical ionisation energy. Its peak is 12% above that on Hartree–Fock's levels, and its rate at kT = 3 eV is 22% above theirs."}, "in_ωB97M-V": {"dipole_moment_D": 2.95, "mean_polarisability_Å³": 17.7}, "atoms_in_ωB97X-D3(BJ)_Å": "Y 0.000 0.000 0.000; C 0.933 -1.631 -2.717; C 1.349 -0.514 -1.765; C 2.219 -1.079 -0.623; C 2.080 0.624 -2.473; H 0.273 -1.246 -3.511; H 0.383 -2.439 -2.202; H 1.805 -2.100 -3.220; H 1.710 -1.900 -0.062; H 2.522 -0.296 0.115; H 3.173 -1.522 -0.957; H 2.353 1.442 -1.782; H 1.451 1.066 -3.263; H 3.018 0.282 -2.958; Cl 0.221 2.305 0.845; Cl -1.733 -1.679 0.503", "run_times": ["ωB97X-D3(BJ) relaxations of a neutral species, with its vibrations, and its single points in four functionals and with spin–orbit coupling, and its ions at that structure, its Hartree–Fock orbitals and its dipole in small fields, in PySCF (16 atoms): 937 s on 8 vCPUs (AMD EPYC).", "ωB97X-D3(BJ) single points of a neutral and its cation, with the neutral's Hartree–Fock orbitals and G0W0 levels, in PySCF (16 atoms): 164 s on 8 vCPUs (AMD EPYC)."]}